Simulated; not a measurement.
{"formula": "Sr2BiAlS5", "space_group": "Cmc2_1", "property": "phonon spectrum", "method": {"name": "harmonic phonons by finite displacements in r²SCAN", "program": "The DFT code for the forces and phonopy 4.13 for the dynamical matrices, with our own scripts for the force constants, their interpolation and the sums", "known_error": "In our tests of r²SCAN on insulators without moments, the highest optical frequency at Γ, without any longitudinal shift, was typically 1.3% from the measured one (91 crystals) and the entropy at 298 K 1.2% (62), with nine in ten within about 6 and 4%, but one soft polar mode was 30% too low. Those tests had phonopy's usual interpolation, and not this one, which hasn't been tested against measurement. It's least sure for the softest sound waves, which it can make too stiff or too soft, and so for the displacements, above all in layers, chains or molecules."}, "notes": ["The force constants are from frozen waves at 6 distinct wavevectors, on a superlattice that is at least 7 Å across.", "The LO–TO splitting is from Born charges and ε∞ found by perturbation theory with r²SCAN.", "The optical frequencies at Γ are without the shift of the longitudinal modes.", "On a superlattice under 10 Å across the displacements may be off by 5% or more, since it has few of the long waves on which they rest.", "The sums over the modes are given whether or not the crystal survives to each temperature, and leave out anharmonicity and thermal expansion.", "An instability between the calculated wavevectors could be missed, as could a weak one to a uniform strain.", "The Debye temperature is that of a Debye spectrum with the same mean frequency, and can lie far from the usual one, which rests on the sound waves.", "Wavevectors q are in the reciprocal axes of the conventional cell. After ≡ comes the shortest equivalent one.", "The vibrations are calculated without spin–orbit coupling, which can shift them with such heavy atoms.", "The remaining notes are on the crystal's structure and ground state.", "Without spin–orbit coupling, the gap in r²SCAN of a compound of Pb, Bi or Po can be far wider than the real one, as it is in PbTe and Bi₂Te₃.", "With spin–orbit coupling a gap in r²SCAN is usually too narrow, so it needn't be nearer the real one than the gap without."], "structure": {"cell": {"a": 3.971, "b": 17.741, "c": 12.581}, "sites": [["Sr", "4a", 0, 0.1115, 0], ["Sr", "4a", 0, 0.1262, 0.3504], ["Bi", "4a", 0, 0.2032, 0.646], ["Al", "4a", 0, 0.4505, 0.263], ["S", "4a", 0, 0.0245, 0.6716], ["S", "4a", 0, 0.2867, 0.9951], ["S", "4a", 0, 0.3271, 0.31], ["S", "4a", 0, 0.3484, 0.6729], ["S", "4a", 0, 0.4919, 0.9184]], "relaxed_in": "r²SCAN", "starting_structure": "a calculated one from the Alexandria database"}, "values": {"has_imaginary_modes": false, "highest_frequency_cm-1": 500, "optical_frequencies_at_gamma_cm-1": [38, 44, 53, 59, 60, 76, 77, 79, 80, 81, 93, 94, 98, 103, 108, 110, 113, 118, 120, 133, 141, 144, 150, 166, 171, 174, 182, 184, 187, 191, 195, 198, 202, 213, 218, 218, 222, 249, 250, 251, 273, 288, 289, 311, 312, 344, 345, 420, 428, 480, 498], "highest_longitudinal_frequency_at_gamma_cm-1": 500, "frequencies_at_zone_boundary_cm-1": {"q = (0, 0, 1/2)": [27, 27, 34, 34, 48, 48, 62, 62, 64, 64, 77, 77, 92, 92, 96, 96, 111, 111, 115, 115, 121, 121, 140, 140, 142, 142, 172, 172, 177, 177, 186, 186, 195, 195, 202, 202, 220, 220, 229, 229, 250, 250, 271, 271, 288, 288, 313, 313, 345, 345, 424, 424, 496, 496], "q = (1, 0, 1/2) ≡ (0, 1, 1/2)": [30, 30, 44, 44, 51, 51, 61, 61, 72, 72, 83, 83, 89, 89, 98, 98, 102, 102, 109, 109, 121, 121, 142, 142, 142, 142, 165, 165, 185, 185, 185, 185, 196, 196, 217, 217, 219, 219, 222, 222, 255, 255, 259, 259, 296, 296, 312, 312, 345, 345, 431, 431, 490, 490], "q = (1, 0, 0) ≡ (0, 1, 0)": [31, 33, 40, 45, 49, 51, 54, 60, 69, 78, 79, 79, 85, 88, 98, 99, 99, 109, 113, 114, 120, 126, 134, 142, 145, 150, 167, 173, 179, 183, 184, 186, 194, 199, 207, 209, 216, 222, 224, 233, 247, 252, 260, 265, 294, 300, 311, 312, 344, 345, 432, 438, 480, 497], "q = (1/2, 1/2, 0)": [56, 56, 62, 64, 69, 70, 71, 75, 84, 86, 95, 97, 104, 105, 119, 120, 131, 134, 138, 143, 143, 146, 150, 152, 160, 161, 176, 177, 183, 187, 195, 203, 206, 207, 219, 221, 228, 230, 233, 240, 241, 243, 253, 254, 280, 281, 326, 327, 372, 375, 393, 394, 466, 468], "q = (1/2, 1/2, 1/2)": [56, 56, 64, 64, 69, 69, 73, 73, 85, 85, 96, 96, 104, 104, 119, 119, 129, 129, 141, 141, 146, 146, 153, 153, 162, 162, 175, 175, 187, 187, 198, 198, 205, 205, 220, 220, 229, 229, 236, 236, 244, 244, 254, 254, 281, 281, 326, 326, 373, 373, 393, 393, 467, 467]}, "dispersion_cm-1": {"(ζ, 0, 0)": {"ζ = 0": [0, 0, 0, 38, 44, 53, 59, 65, 76, 77, 79, 80, 81, 93, 94, 100, 103, 110, 113, 118, 120, 125, 141, 144, 150, 156, 166, 171, 174, 182, 185, 187, 191, 195, 202, 213, 218, 218, 220, 249, 249, 251, 251, 273, 288, 289, 311, 312, 344, 384, 420, 428, 479, 498], "ζ = 1/2*": [55, 56, 63, 64, 69, 70, 70, 75, 85, 86, 95, 96, 103, 106, 120, 120, 130, 134, 137, 142, 144, 146, 148, 154, 161, 161, 175, 177, 184, 187, 195, 203, 205, 208, 219, 221, 228, 230, 235, 235, 243, 244, 253, 255, 280, 281, 326, 327, 372, 375, 393, 394, 466, 467], "ζ = 1": [31, 33, 40, 45, 49, 51, 54, 60, 69, 78, 79, 79, 85, 88, 98, 99, 99, 109, 113, 114, 120, 126, 134, 142, 145, 150, 167, 173, 179, 183, 184, 186, 194, 199, 207, 209, 216, 222, 224, 233, 247, 252, 260, 265, 294, 300, 311, 312, 344, 345, 432, 438, 480, 497]}, "(0, ζ, 0)": {"ζ = 0": [0, 0, 0, 38, 44, 53, 59, 60, 77, 79, 80, 81, 88, 93, 94, 98, 104, 108, 111, 113, 118, 133, 134, 141, 145, 150, 166, 174, 175, 182, 184, 187, 191, 195, 198, 208, 213, 218, 222, 245, 249, 251, 254, 273, 289, 301, 311, 312, 344, 345, 428, 440, 479, 500], "ζ = 1/2*": [20, 24, 35, 43, 45, 48, 58, 58, 74, 78, 79, 80, 87, 91, 98, 100, 103, 106, 114, 114, 117, 129, 137, 137, 148, 149, 166, 174, 179, 181, 184, 187, 193, 198, 202, 208, 217, 217, 222, 240, 246, 251, 260, 268, 292, 301, 311, 312, 344, 345, 430, 439, 480, 499], "ζ = 1": [31, 33, 40, 45, 49, 51, 54, 60, 69, 78, 79, 79, 85, 88, 98, 99, 99, 109, 113, 114, 120, 126, 134, 142, 145, 150, 167, 173, 179, 183, 184, 186, 194, 199, 207, 209, 216, 222, 224, 233, 247, 252, 260, 265, 294, 300, 311, 312, 344, 345, 432, 438, 480, 497]}, "(0, 0, ζ)": {"ζ = 0": [0, 0, 0, 38, 44, 53, 59, 60, 76, 77, 80, 80, 81, 94, 98, 103, 108, 110, 113, 113, 118, 120, 133, 143, 144, 150, 171, 172, 176, 182, 184, 187, 191, 198, 202, 203, 218, 218, 222, 238, 249, 251, 267, 273, 288, 289, 312, 314, 344, 345, 420, 429, 492, 498], "ζ = 1/4*": [15, 19, 25, 37, 42, 54, 59, 61, 70, 71, 79, 79, 86, 94, 96, 101, 109, 112, 112, 116, 118, 121, 135, 143, 143, 147, 172, 172, 176, 180, 185, 187, 193, 197, 202, 203, 218, 221, 221, 236, 249, 251, 269, 273, 288, 289, 312, 314, 344, 345, 421, 427, 493, 497], "ζ = 1/2": [27, 27, 34, 34, 48, 48, 62, 62, 64, 64, 77, 77, 92, 92, 96, 96, 111, 111, 115, 115, 121, 121, 140, 140, 142, 142, 172, 172, 177, 177, 186, 186, 195, 195, 202, 202, 220, 220, 229, 229, 250, 250, 271, 271, 288, 288, 313, 313, 345, 345, 424, 424, 496, 496]}}, "density_of_states": {"bin_width_cm-1": 25, "percent_of_modes": [0, 3, 12, 9, 10, 9, 8, 9, 10, 8, 4, 4, 3, 1, 2, 3, 2, 1, 2, 2]}, "mean_frequency_cm-1": 188, "mean_frequency_by_element_cm-1": {"Sr": 106, "Bi": 83, "Al": 320, "S": 215}, "debye_temperature_of_the_mean_frequency_K": 361, "widest_gap_cm-1": 26, "branch_groups": [{"branches": 48, "range_cm-1": [0, 327], "kinetic_energy_percent": {"S": 58, "Sr": 25, "Bi": 12}}, {"branches": 2, "range_cm-1": [344, 385], "kinetic_energy_percent": {"Al": 62, "S": 37}}, {"branches": 2, "range_cm-1": [393, 440], "kinetic_energy_percent": {"Al": 61, "S": 39}}, {"branches": 2, "range_cm-1": [466, 500], "kinetic_energy_percent": {"Al": 61, "S": 38}}], "zero_point_energy_meV_per_atom": 35.0, "vibrational_free_energy_meV_per_atom": {"50 K": 34, "100 K": 30, "200 K": 11, "298 K": -18, "600 K": -149, "1000 K": -383}, "vibrational_entropy_J_per_K_mol_atoms": {"50 K": 3.9, "100 K": 11.5, "200 K": 24.1, "298 K": 32.9, "600 K": 49.5, "1000 K": 62.1}, "isochoric_heat_capacity_J_per_K_mol_atoms": {"50 K": 7.2, "100 K": 14.8, "200 K": 20.9, "298 K": 22.9, "600 K": 24.4, "1000 K": 24.7}, "isochoric_specific_heat_at_298_K_J_per_g_K": 0.361, "mean_on_site_force_constant_N_per_m": {"Sr": 67, "Bi": 120, "Al": 192, "S": 101}, "rms_displacement_along_one_axis_at_298_K_Å": {"Sr": 0.11, "Bi": 0.099, "Al": 0.095, "S": 0.103}, "rms_displacement_along_one_axis_at_0_K_Å": {"Sr": 0.046, "Bi": 0.035, "Al": 0.052, "S": 0.055}, "rms_displacement_by_axis_at_298_K_Å": {"Sr": {"a": 0.09, "b": 0.125, "c": 0.113}, "Bi": {"a": 0.089, "b": 0.099, "c": 0.109}, "Al": {"a": 0.087, "b": 0.1, "c": 0.099}, "S": {"a": 0.095, "b": 0.109, "c": 0.106}}}, "ground_state": {"method": "r²SCAN", "program": "dft", "energy_above_hull_meV_per_atom": 12, "magnetic_order": "none"}, "notes_on_the_results": {"notes": ["For the interpolation, each force constant, apart from the dipoles' part, which is summed by Ewald's method, is shared among its pair's periodic images, with weights that fall as the seventh power of their distance, and the shares are then adjusted to meet Born and Huang's conditions of rotational invariance and zero stress. That leaves the modes at the superlattice's own wavevectors as they were calculated.", "The zone's boundary is listed only where a wave doubles the cell. The softest mode there has 41% of its kinetic energy on Bi, 28% on S and 26% on Sr, and moves the atoms mostly along b. S moves furthest.", "The dispersion's lines are in the reciprocal axes of the conventional cell, and run from Γ up to the wave that doubles the primitive cell. A point with * is interpolated, which is least sure for the lowest branches, and can make a real mode imaginary, or an imaginary one real. At ζ = 0 the longitudinal modes have their shift for that direction. On a superlattice under 10 Å across, a low mode with * can be off by half or more, as one was in our test of HfVGe."]}, "run_times": {"this_property": ["r²SCAN single point (18 atoms, 80 k-points): 38 s on 4 vCPUs (AMD EPYC).", "r²SCAN single point, 144 runs: from 11 s (18 atoms, 80 k-points) to 71 s (36 atoms, 40 k-points) on 16 vCPUs, summing to 74 min.", "r²SCAN DFPT permittivity and Born charges with their ground state (18 atoms, 40 k-points, further k-points of its own for the field's response): 39 s on 16 vCPUs (AMD EPYC).", "phonopy, phonon spectrum and thermal properties from given force constants (18 atoms): 5 s on 4 vCPUs (AMD EPYC).", "phonopy, phonon spectrum and thermal properties from given force constants (18 atoms): 20 s on 1 vCPU (Intel Xeon).", "phonopy, phonon density of states from given force constants (18 atoms): 6 s on 1 vCPU (Intel Xeon).", "phonopy, phonon dispersion from given force constants (18 atoms): 1 s on 1 vCPU (Intel Xeon).", "Together these used 20 vCPU-hours."]}}